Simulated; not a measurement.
{"material": "I-4 Ni₃P(100) on I4/mcm Ta₂B(211)", "family": "joints between two conductors", "design": {"substrate": "Ta2B", "film": "Ni3P", "fit": 1}, "method": "One abrupt interface between two stoichiometric slabs in vacuum, at 0 K, with the film strained to the substrate. Indices are on the axes of each space group's standard setting. Each crystal was relaxed beforehand in r²SCAN+rVV10 in VASP. The learned potential PET-MAD ranked its faces and endings, and with D3 chose the arrangement, and but for magnetic metals and some other magnets set the film's thinning and inner displacements and each slab's far face, which DFT holds as they are. r²SCAN+rVV10 in our DFT code (PAW, 480 eV, dipole correction) relaxed up to 6 Å on each side of the interface, and the same atoms of each slab alone, for up to three pairs of endings. The values are those of the pair with the highest work of separation less the cost of its two cuts, which is the potential's less what the bare slabs gain in DFT.", "check_against_measurements": {"summary": "The works were compared with published values for 30 pairs. The 6 pairs of solid elements, whose values rest on estimated surface energies, were 0.27 J/m² off (root mean square), but the 24 of a metal on a carbide, nitride or boride, mostly measured as liquid drops and then raised by 28% (the median by which the solid metals' calculated surface energies exceed their liquids' measured surface tensions), were 1.3 J/m² too high on average, and their differences hardly beat predicting none (1.15 against 1.26 J/m²). The work functions of 41 faces, nearly all of elements, were 0.31 eV off, and 0.11 eV too low on average. Works between other compounds, and the distance, are unchecked. About a fifth of the library was added after this comparison: most of its magnets, ordered alloys and semimetals, every crystal of over 24 atoms, and those with Pr, Nd or a noble gas.", "properties": {"work of separation": {"bar": "missed, with an error in a change of 1.18 J/m², against a bar of 0.45 and 1.44 for predicting no change", "least_change_taken_as_resolved": "1.45 J/m²"}, "contact potential": {"bar": "missed, with an error in a change of 0.41 eV, against a bar of 0.30 and 0.82 for predicting no change", "least_change_taken_as_resolved": "0.45 eV"}}}, "warnings": ["Nothing tests how far the two crystals would react in time, or whether this interface could be grown. Other faces, endings or oxygen contents can give very different values."], "caution": "Some of these results are doubtful; see the notes after them.", "substrate": {"formula": "Ta2B", "space_group": "I4/mcm", "lattice_lengths_A": [5.768, 5.768, 4.861], "face": "(211)", "cells_in_the_ending": 1, "outer_planes_before_relaxing": "TaB, Ta₂ at 0.6 Å, TaB at 1.0 Å, TaB at 2.4 Å", "on_the_relaxed_bare_face": "each element's outermost atom lies at a depth of 0.0 Å for B and 0.1 Å for Ta", "bare_work_function_eV": 4.59}, "film": {"formula": "Ni3P", "space_group": "I-4", "lattice_lengths_A": [8.844, 8.844, 4.317], "face": "(100)", "cells_in_the_ending": 1, "outer_planes_before_relaxing": "Ni₂, NiP at 0.7 Å, NiP at 1.3 Å, Ni₂ at 1.9 Å (the cut goes through a plane of Ni₃, and leaves it partly filled, with Ni₂)", "on_the_relaxed_bare_face": "each element's outermost atom lies at a depth of 0.0 Å for Ni and 0.4 Å for P", "note": "The lattice lengths are the unstrained crystal's, and the bare levels the strained film's.", "bare_work_function_eV": 4.77}, "fit": "2 cells of Ni₃P(100) on 2 of Ta₂B(211), with [001] along [11-3], in 71.0 Å² and 168 atoms; the film is strained by −3.1% and −4.1% in the plane and +5.3% along its normal", "values": {"work_of_separation_J_per_m2": 4.79, "shortest_distance_across_A": 2.07, "contact_potential_eV": 0.17}, "standard_errors": {"work_of_separation_J_per_m2": 0.14, "contact_potential_eV": 0.08, "shortest_distance_across_A": 0.12}, "definitions": {"work_of_separation_J_per_m2": "The energy to part the interface into two relaxed slabs, with the film still strained.", "shortest_distance_across_A": "The shortest distance between an atom of the substrate and one of the film.", "contact_potential_eV": "The film's work function less the substrate's, on the bare faces that join.", "standard_errors": "Rough allowances for tied endings, a field in a slab, charge in r²SCAN's bands or a semimetal's gap on the k-mesh. They aren't statistical, and leave out the method's own error."}, "search": ["the learned potential PET-MAD, with D3's dispersion, relaxed 48 placings of 3 pairs of endings, and has a work of separation of 4.86 J/m² for this one", "Ta₂B ends, before relaxing and in one cell of its face, in TaB, Ta₂ at 0.6 Å, TaB at 1.0 Å, TaB at 2.4 Å", "Ni₃P ends, before relaxing and in one cell of its face, in Ni₂, NiP at 0.7 Å, NiP at 1.3 Å, Ni₂ at 1.9 Å (the cut goes through a plane of Ni₃, and leaves it partly filled, with Ni₂)"], "other_endings": ["in the same DFT with Ni₃P ending in Ni, NiP at 0.4 Å, Ni at 0.7 Å, NiP at 1.3 Å (the cut goes through a plane of Ni₂, and leaves it partly filled, with Ni), which ranks 0.11 J/m² behind: contact potential +0.26 eV and work of separation 4.67 J/m², with a bare work function of 4.85 eV for Ni₃P and Ni–B nearest across (its joined cell's furthest atom, of P, moved 1.04 Å)", "in the same DFT with Ni₃P ending in NiP, Ni at 0.4 Å, Ni₂ at 0.8 Å, Ni at 1.2 Å, which ranks 0.14 J/m² behind: contact potential +0.33 eV and work of separation 4.51 J/m², with a bare work function of 4.92 eV for Ni₃P and P–B nearest across (its joined cell's furthest atom, of Ni, moved 0.79 Å)", "another pair of endings ties with the first, in this ranking or in the potential's alone, so its values could have come first"], "bonding": "shortest distance across 2.07 Å (Ni–B, the film's atom first); contacts within 1.17 times their covalent radii and 0.7 Å of both atoms' shortest: Ni–B 12.7 per nm² at 2.07–2.40 Å, Ni–Ta 32.4 per nm² at 2.49–3.09 Å, P–Ta 14.1 per nm² at 2.60–3.00 Å", "structure": {"cell_A": [[3.733, 7.475, 0.0], [-5.763, 7.475, 0.0], [0.0, 0.0, 40.32]], "symbols": "B Ta Ta Ta Ta B B Ta Ta Ta Ta B B Ta Ta Ta Ta B B Ta Ta Ta Ta B B Ta Ta Ta Ta B B Ta Ta Ta Ta B B Ta Ta Ta Ta B B Ta Ta Ta Ta B B Ta Ta Ta Ta B B Ta Ta Ta Ta B B Ta Ta Ta Ta B B Ta Ta Ta Ta B Ni Ni P Ni Ni P Ni Ni Ni Ni P Ni Ni P Ni Ni Ni Ni P Ni Ni P Ni Ni Ni Ni P Ni Ni P Ni Ni Ni Ni P Ni Ni P Ni Ni Ni Ni P Ni Ni P Ni Ni Ni Ni P Ni Ni P Ni Ni Ni Ni P Ni Ni P Ni Ni Ni Ni P Ni Ni P Ni Ni Ni Ni P Ni Ni P Ni Ni Ni Ni P Ni Ni P Ni Ni Ni Ni P Ni Ni P Ni Ni", "substrate_atoms": 72, "positions_from_the_learned_potential_A": [[0.86, 3.3, 6.96], [3.28, 7.02, 7.05], [-2.56, 11.28, 7.14], [-3.72, 8.74, 7.3], [0.88, 5.66, 7.56], [-1.21, 9.42, 7.62], [1.95, 7.22, 9.07], [0.84, 3.44, 9.25], [-5.11, 7.81, 9.47], [-2.49, 12.7, 9.5], [-2.59, 9.63, 9.82], [0.96, 5.83, 9.97], [-0.48, 3.79, 11.3], [2.06, 7.36, 11.45], [1.98, 4.27, 11.79], [0.74, 1.78, 11.79], [-0.35, 6.18, 12.17], [-2.65, 9.62, 12.36], [-3.9, 7.87, 13.5], [-0.43, 3.85, 13.69], [-1.52, 8.27, 14.06], [2.05, 5.75, 14.08], [-3.86, 10.15, 14.41], [-0.26, 6.27, 14.54], [-2.75, 11.68, 15.89], [-3.92, 7.88, 16.0], [0.7, 4.8, 16.33], [-1.44, 9.71, 16.4], [3.17, 6.63, 16.66], [-3.73, 10.3, 16.82], [-5.24, 8.18, 18.13], [-2.65, 11.85, 18.28], [-2.86, 8.77, 18.61], [0.81, 6.28, 18.66], [0.68, 3.07, 18.9], [3.23, 6.77, 18.99], [-0.16, 10.78, 6.96], [-1.47, 7.02, 7.05], [-1.55, 3.81, 7.14], [1.03, 8.74, 7.3], [-3.87, 5.66, 7.56], [-0.2, 1.94, 7.62], [-2.8, 7.22, 9.07], [-0.18, 10.92, 9.25], [-0.36, 7.81, 9.47], [-1.47, 5.22, 9.5], [-1.58, 2.16, 9.82], [-3.78, 5.83, 9.97], [-1.49, 11.27, 11.3], [-2.69, 7.36, 11.45], [-2.77, 4.27, 11.79], [-0.28, 9.25, 11.79], [-1.37, 13.65, 12.17], [-1.64, 2.15, 12.36], [0.85, 7.87, 13.5], [-1.45, 11.32, 13.69], [-0.51, 0.79, 14.06], [-2.71, 5.76, 14.07], [0.89, 10.14, 14.41], [-1.29, 13.73, 14.55], [-1.74, 4.21, 15.85], [0.84, 7.89, 16.02], [-0.32, 12.26, 16.33], [-0.42, 2.24, 16.38], [-1.59, 6.63, 16.6], [1.0, 10.26, 16.82], [-0.55, 8.16, 18.13], [-1.67, 4.39, 18.18], [2.01, 8.79, 18.64], [-3.98, 6.2, 18.66], [-0.32, 10.49, 18.97], [-1.59, 6.71, 18.89], [-0.67, 5.79, 33.36], [1.66, 7.07, 33.23], [-1.68, 7.6, 33.21], [-3.22, 5.97, 32.9], [-1.67, 14.45, 32.34], [0.69, 1.63, 32.5], [-1.81, 4.12, 31.85], [2.46, 8.88, 31.58], [-3.17, 8.3, 31.68], [-1.72, 6.37, 31.02], [-3.94, 6.33, 30.78], [2.28, 6.67, 30.62], [-5.13, 8.02, 30.05], [0.15, 6.67, 30.01], [-1.23, 8.41, 29.65], [-0.64, 4.75, 29.26], [-3.45, 9.45, 29.13], [-3.02, 7.01, 28.84], [3.05, 7.41, 28.46], [-0.4, 2.14, 28.35], [-0.63, 6.92, 27.75], [-2.21, 5.35, 27.68], [-4.64, 7.8, 27.31], [-2.37, 8.93, 27.03], [1.62, 8.32, 26.85], [1.16, 2.59, 26.48], [-1.03, 2.61, 26.08], [-2.51, 6.73, 26.02], [-2.34, 4.28, 25.46], [-4.63, 6.62, 25.38], [-0.15, 0.91, 25.02], [-3.53, 8.5, 24.66], [-0.65, 5.75, 24.58], [1.8, 6.99, 24.19], [-1.78, 7.48, 23.93], [-3.3, 5.84, 23.75], [-5.27, 7.02, 22.91], [-4.82, 9.22, 23.1], [-1.82, 3.91, 22.59], [2.61, 8.84, 22.69], [-2.96, 8.68, 21.76], [-1.68, 6.47, 22.06], [-3.76, 6.63, 21.37], [2.51, 7.07, 20.9], [-4.97, 8.18, 20.21], [0.43, 6.83, 21.25], [-0.96, 8.12, 20.2], [-0.61, 5.13, 20.4], [1.2, 9.53, 33.36], [-0.21, 3.33, 33.23], [0.19, 11.33, 33.21], [-1.35, 9.71, 32.9], [-3.53, 10.72, 32.34], [2.56, 5.36, 32.5], [0.06, 7.85, 31.85], [0.6, 5.14, 31.58], [-1.3, 12.04, 31.68], [0.15, 10.11, 31.02], [-2.07, 10.07, 30.78], [0.41, 2.93, 30.62], [-3.26, 11.76, 30.05], [-1.71, 2.93, 30.01], [-3.09, 4.68, 29.65], [1.23, 8.48, 29.26], [-1.58, 13.19, 29.13], [-1.16, 10.75, 28.84], [1.18, 3.67, 28.46], [1.47, 5.88, 28.35], [1.24, 10.65, 27.75], [-0.34, 9.09, 27.68], [-2.78, 11.54, 27.31], [-0.51, 12.67, 27.03], [-0.25, 4.58, 26.85], [3.02, 6.33, 26.48], [0.84, 6.35, 26.08], [-0.65, 10.47, 26.02], [-0.41, 8.05, 25.52], [-2.76, 10.48, 25.43], [1.67, 4.65, 24.95], [-1.7, 12.24, 24.39], [1.26, 9.51, 24.52], [-0.15, 3.28, 24.2], [0.09, 11.12, 23.68], [-1.53, 9.67, 23.86], [-3.28, 10.91, 22.73], [2.64, 5.57, 22.76], [0.07, 8.04, 22.96], [0.52, 5.19, 22.68], [-1.64, 12.69, 20.71], [-0.74, 10.45, 21.69], [-2.57, 10.5, 20.52], [0.34, 3.0, 21.51], [1.79, 4.73, 20.62], [-1.51, 3.13, 20.43], [-2.98, 4.76, 20.59], [1.02, 9.02, 21.02]], "relaxed_positions_A": [[0.86, 3.3, 6.96], [3.28, 7.02, 7.05], [-2.56, 11.28, 7.14], [-3.72, 8.74, 7.3], [0.88, 5.66, 7.56], [-1.21, 9.42, 7.62], [1.95, 7.22, 9.07], [0.84, 3.44, 9.25], [-5.11, 7.81, 9.47], [-2.49, 12.7, 9.5], [-2.59, 9.63, 9.82], [0.96, 5.83, 9.97], [-0.48, 3.79, 11.3], [2.06, 7.36, 11.45], [1.98, 4.27, 11.79], [0.74, 1.78, 11.79], [-0.35, 6.18, 12.17], [-2.65, 9.62, 12.36], [-3.9, 7.87, 13.5], [-0.43, 3.85, 13.69], [-1.51, 8.24, 14.07], [1.96, 5.77, 14.06], [-3.85, 10.16, 14.47], [-0.47, 6.03, 14.71], [-2.58, 11.97, 15.71], [-3.94, 7.79, 15.94], [0.78, 4.72, 16.37], [-1.6, 9.75, 16.35], [3.15, 6.68, 16.77], [-4.01, 9.95, 17.0], [-5.06, 8.49, 17.92], [-2.7, 11.76, 18.17], [-2.78, 8.77, 18.7], [0.72, 6.3, 18.6], [0.66, 3.12, 19.01], [3.01, 6.49, 19.2], [-0.16, 10.78, 6.96], [-1.47, 7.02, 7.05], [-1.55, 3.81, 7.14], [1.03, 8.74, 7.3], [-3.87, 5.66, 7.56], [-0.2, 1.94, 7.62], [-2.8, 7.22, 9.07], [-0.18, 10.92, 9.25], [-0.36, 7.81, 9.47], [-1.47, 5.22, 9.5], [-1.58, 2.16, 9.82], [-3.78, 5.83, 9.97], [-1.49, 11.27, 11.3], [-2.69, 7.36, 11.45], [-2.77, 4.27, 11.79], [-0.28, 9.25, 11.79], [-1.37, 13.65, 12.17], [-1.64, 2.15, 12.36], [0.85, 7.87, 13.5], [-1.45, 11.32, 13.69], [-0.5, 0.76, 14.07], [-2.8, 5.77, 14.06], [0.89, 10.16, 14.48], [-1.48, 13.51, 14.7], [-1.55, 4.51, 15.7], [0.82, 7.8, 15.95], [-0.24, 12.18, 16.38], [-0.58, 2.27, 16.35], [-1.59, 6.7, 16.76], [0.73, 9.92, 17.06], [-0.3, 8.52, 17.91], [-1.69, 4.3, 18.11], [2.06, 8.75, 18.75], [-4.08, 6.29, 18.59], [-0.34, 10.57, 19.12], [-1.8, 6.42, 19.15], [-0.62, 5.98, 33.48], [1.71, 7.25, 33.35], [-1.63, 7.78, 33.33], [-3.17, 6.15, 33.02], [-1.62, 14.64, 32.45], [0.74, 1.81, 32.62], [-1.76, 4.3, 31.97], [2.51, 9.07, 31.69], [-3.12, 8.49, 31.8], [-1.67, 6.55, 31.14], [-3.88, 6.52, 30.9], [2.33, 6.85, 30.74], [-5.07, 8.2, 30.17], [0.2, 6.86, 30.13], [-1.17, 8.6, 29.76], [-0.59, 4.93, 29.38], [-3.4, 9.64, 29.25], [-2.97, 7.19, 28.96], [3.1, 7.59, 28.57], [-0.35, 2.33, 28.47], [-0.58, 7.1, 27.87], [-2.16, 5.54, 27.8], [-4.59, 7.99, 27.43], [-2.32, 9.11, 27.15], [1.67, 8.5, 26.97], [1.21, 2.77, 26.6], [-0.98, 2.79, 26.2], [-2.46, 6.91, 26.14], [-2.29, 4.48, 25.58], [-4.56, 6.8, 25.47], [-0.09, 1.12, 25.14], [-3.46, 8.69, 24.74], [-0.57, 5.95, 24.65], [1.86, 7.21, 24.36], [-1.72, 7.67, 23.97], [-3.21, 6.06, 23.81], [-5.23, 7.23, 23.08], [-4.85, 9.48, 23.28], [-1.8, 4.14, 22.57], [2.59, 9.07, 22.78], [-3.38, 8.85, 21.73], [-1.71, 6.81, 21.96], [-3.85, 6.74, 21.44], [2.55, 7.14, 21.15], [-5.09, 8.14, 20.03], [0.46, 6.96, 21.33], [-0.7, 8.02, 19.89], [-0.56, 5.22, 20.44], [1.25, 9.71, 33.48], [-0.16, 3.52, 33.35], [0.24, 11.52, 33.33], [-1.3, 9.89, 33.02], [-3.48, 10.9, 32.45], [2.61, 5.55, 32.62], [0.11, 8.04, 31.97], [0.65, 5.33, 31.69], [-1.25, 12.23, 31.8], [0.2, 10.29, 31.14], [-2.02, 10.26, 30.9], [0.46, 3.12, 30.74], [-3.21, 11.94, 30.17], [-1.66, 3.12, 30.13], [-3.04, 4.86, 29.76], [1.28, 8.67, 29.38], [-1.53, 13.37, 29.25], [-1.1, 10.93, 28.96], [1.23, 3.86, 28.57], [1.52, 6.06, 28.47], [1.29, 10.84, 27.87], [-0.29, 9.28, 27.8], [-2.73, 11.72, 27.43], [-0.46, 12.85, 27.15], [-0.2, 4.77, 26.97], [3.07, 6.51, 26.6], [0.89, 6.53, 26.2], [-0.6, 10.65, 26.14], [-0.39, 8.23, 25.63], [-2.69, 10.65, 25.52], [1.73, 4.83, 25.01], [-1.61, 12.41, 24.52], [1.29, 9.69, 24.66], [-0.2, 3.53, 24.31], [0.2, 11.32, 23.79], [-1.43, 9.86, 23.93], [-3.19, 11.07, 22.77], [2.69, 5.73, 22.98], [0.15, 8.15, 23.09], [0.59, 5.31, 22.7], [-1.59, 12.8, 20.58], [-0.67, 10.84, 21.77], [-2.55, 10.57, 20.58], [0.36, 3.13, 21.54], [1.85, 4.88, 20.54], [-1.58, 3.24, 20.49], [-2.92, 5.03, 20.5], [0.94, 9.15, 21.15]], "largest_force_eV_per_A": 0.069}, "notes_on_the_results": {"warnings": ["The joined cell has rearranged, moving an atom of Ni in Ni₃P by 1.9 Å, and another search could end elsewhere."]}, "run_times": ["structure search with the learned potential PET-MAD and D3 (168 atoms): 668 s on 16 vCPUs (AMD EPYC).", "r²SCAN+rVV10 relaxation of a slab in our DFT code, 7 runs (72 to 168 atoms): 62 to 2,614 s each on 16 vCPUs (AMD EPYC, Intel Xeon).", "r²SCAN+rVV10 single point of a slab in our DFT code, 7 runs (72 to 168 atoms): 38 to 1,005 s each on 16 vCPUs (AMD EPYC, Intel Xeon)."]}